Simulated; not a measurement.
{"material": "amorphous Hf₀.₈Si₀.₂O₁.₇₁N₀.₁₉ on GaN", "family": "amorphous insulators on GaN and silicon carbide", "design": {"channel": "GaN", "host": "Hf", "guest": "Si", "share": 0.2, "nitrogen": 0.1}, "what": "band alignment of amorphous Hf₀.₈Si₀.₂O₁.₇₁N₀.₁₉ on GaN(0001)", "method": "The line-up is the mean of 10 stacks in r²SCAN, and the insulator's edges are the median of 6 vibrating cells in dielectric-dependent PBE0. All were quenched with the learned potential PET-MAD. The channel's edges are HSE06's, with spin–orbit coupling. The code is our DFT code, but for the channel's lattice and spin–orbit shift and the permittivity, which are VASP's. The interfaces are abrupt, with no interlayer. A stack has a gap if r²SCAN gives it over 0.3 eV at its one k-point. The others are averaged in, and the barriers are unsound if they are the majority. The optical permittivity is from r²SCAN in VASP.", "check_against_measurements": {"summary": "Barriers for holes were compared with 18 photoemission values from three groups, mostly of simple oxides on GaN. A change of insulator within one group's values was 0.63 eV off, against 1.03 eV for predicting no change, but among the metal oxides alone it was hardly better than predicting no change. Barriers for electrons failed the same check (1.6 eV off, no better than no change), and oxynitrides, the interface's own dipole and the other properties are unchecked.", "properties": {"barrier for holes": {"bar": "missed, with an error in a change of 0.63 eV, where 0.5 was allowed and predicting no change gives 1.03", "least_change_taken_as_resolved": "0.65 eV"}}, "failed": {"barrier for electrons": "an error in a change of 1.63 eV, against a bar of 0.50 and 1.60 for predicting no change"}}, "known_limit": "Against 12 measured cases on GaN and SiC, ten of this method's conduction edges were within about 0.8 eV, as often high as low. MgO's was about 3 eV too low, and that of an oxide of Al and Ti 1.5 eV too high. So a change in the barrier for electrons between insulators was no better than predicting none.", "caveats": ["By our own rule, a cell is partly crystallised if its cations' strongest Bragg peak is over half a perfect crystal's. Glassy ones have 0.15 to 0.4 of it, and some lie between.", "The hybrid's gaps of these glasses can miss those of real films by about 2 eV either way. Silica's is 9.9 eV against a measured 8.9 (Afanas'ev and Stesmans, 2000), and MgO's barriers on GaN are 2.3 eV for holes and 0.1 for electrons, against a measured 1.2 and 2.8 (Supardan and colleagues, 2019)."], "against_photoemission": "This very pair wasn't compared. In the check's HfO₂ on GaN, the barrier for holes is 0.31 eV above the median of 2 series of measurements (whose values span 1.3 eV). Nitrogen moves the valence edge, and this design may miss by another amount.", "percent_of_stacks_with_a_gap": 100.0, "channel_gap_ev": 3.154, "values": {"electron_barrier_ev": 1.948, "hole_barrier_ev": 0.699, "insulator_gap_ev": 5.801, "density_g_cm3": 7.702, "optical_permittivity": 3.926}, "standard_errors_of_sampling": {"electron_barrier_ev": 0.092, "hole_barrier_ev": 0.134, "insulator_gap_ev": 0.101, "density_g_cm3": 0.019, "optical_permittivity": 0.028}, "partly_crystallised_but_counted_with_the_rest": {"stacks": "0 of 10", "cells_of_the_glass": "0 of 6"}, "definitions": "The barrier for holes is the channel's valence edge less the insulator's, and that for electrons is the insulator's conduction edge less the channel's. By our own rule, the glass's valence edge passes over one filled level for every 20 anions, which in oxides usually puts it 0.2 to 0.7 eV under the highest, and with nitrogen can put it further. Its conduction edge passes over up to as many empty levels that are spread over fewer than ten atoms.", "run_times": ["r²SCAN and HSE06 on the channel's crystal in our DFT code (4 atoms): 11 s on 16 vCPUs (Intel Xeon).", "melt, quench and vibrations of the glass with PET-MAD, 6 runs (102 atoms): 1,653 to 2,771 s each on 4 vCPUs (AMD EPYC).", "r²SCAN relaxation of the glass in our DFT code, 6 runs (102 atoms): 158 to 763 s each on 16 vCPUs (AMD EPYC, Intel Xeon).", "levels of the glass in our DFT code, once with HSE06 and twice with dielectric-dependent PBE0, 6 runs (102 atoms): 410 to 1,127 s each on 16 vCPUs (AMD EPYC, Intel Xeon).", "melt and quench of the insulator on the channel with PET-MAD, 10 runs (287 atoms): 682 to 1,958 s each on 16 vCPUs (AMD EPYC, Intel Xeon).", "r²SCAN relaxation of the stack in our DFT code, 10 runs (377 atoms): 469 to 1,076 s each on 16 vCPUs (AMD EPYC, Intel Xeon)."]}